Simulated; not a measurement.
{"material": "amorphous Ga₀.₆Lu₀.₄O₁.₅ on 4H-SiC", "family": "amorphous insulators on GaN and silicon carbide", "design": {"channel": "4H-SiC", "host": "Ga", "guest": "Lu", "share": 0.4, "nitrogen": 0}, "what": "one cell of amorphous Ga₀.₆Lu₀.₄O₁.₅", "formula": "Ga28Lu18O69", "method": "Quenched from the melt with the learned potential PET-MAD, which also gave the vibrations, and relaxed with its cell in r²SCAN (our DFT code). The gap with vibrations is from one snapshot, so its difference from the gap at rest is noisy. A gap is at Γ. It passes over one filled level for every 20 anions, and up to as many empty ones that are spread over fewer than ten atoms. The optical permittivity is from r²SCAN in VASP.", "check_against_measurements": {"summary": "Barriers for holes were compared with 18 photoemission values from three groups, mostly of simple oxides on GaN. A change of insulator within one group's values was 0.63 eV off, against 1.03 eV for predicting no change, but among the metal oxides alone it was hardly better than predicting no change. Barriers for electrons failed the same check (1.6 eV off, no better than no change), and oxynitrides, the interface's own dipole and the other properties are unchecked.", "properties": {"barrier for holes": {"bar": "missed, with an error in a change of 0.63 eV, where 0.5 was allowed and predicting no change gives 1.03", "least_change_taken_as_resolved": "0.65 eV"}}, "failed": {"barrier for electrons": "an error in a change of 1.63 eV, against a bar of 0.50 and 1.60 for predicting no change"}}, "known_limit": "Against 12 measured cases on GaN and SiC, ten of this method's conduction edges were within about 0.8 eV, as often high as low. MgO's was about 3 eV too low, and that of an oxide of Al and Ti 1.5 eV too high. So a change in the barrier for electrons between insulators was no better than predicting none.", "caveats": ["By our own rule, a cell is partly crystallised if its cations' strongest Bragg peak is over half a perfect crystal's. Glassy ones have 0.15 to 0.4 of it, and some lie between.", "The hybrid's gaps of these glasses can miss those of real films by about 2 eV either way. Silica's is 9.9 eV against a measured 8.9 (Afanas'ev and Stesmans, 2000), and MgO's barriers on GaN are 2.3 eV for holes and 0.1 for electrons, against a measured 1.2 and 2.8 (Supardan and colleagues, 2019)."], "quench_ps": 14.4, "partly_crystallised": false, "density_g_cm3": 6.836, "optical_permittivity_zz": 3.504, "gap_ev": {"r2scan": 3.111, "hse06": 4.249, "dielectric_dependent_pbe0": 5.332, "dielectric_dependent_pbe0_with_vibrations": 5.115}, "cations": {"Ga": {"anions_around": 4.357, "median_bond_angstrom": 1.873}, "Lu": {"anions_around": 6.667, "median_bond_angstrom": 2.262}}, "largest_force_left_ev_angstrom": 0.042, "structure_from_learned_potential": {"lattice_angstrom": [[11.494, 0.0, 0.0], [0.0, 11.494, 0.0], [0.0, 0.0, 11.494]], "sites_fractional": [["O", 0.7373, 0.0938, 0.7764], ["Lu", 0.82, 0.8396, 0.8717], ["Lu", 0.3859, 0.4199, 0.9266], ["O", 0.5507, 0.5749, 0.6631], ["O", 0.1355, 0.1181, 0.9234], ["O", 0.4679, 0.5037, 0.3715], ["O", 0.0906, 0.4464, 0.537], ["Ga", 0.6369, 0.9824, 0.7268], ["O", 0.1818, 0.8204, 0.7402], ["O", 0.624, 0.4788, 0.8786], ["O", 0.7641, 0.0448, 0.2545], ["O", 0.9116, 0.4459, 0.7454], ["O", 0.2885, 0.324, 0.5556], ["O", 0.9925, 0.5711, 0.1989], ["O", 0.0984, 0.1324, 0.3607], ["Lu", 0.6738, 0.2076, 0.1892], ["Lu", 0.7192, 0.9237, 0.3939], ["O", 0.8857, 0.0437, 0.4577], ["O", 0.4133, 0.612, 0.9448], ["Lu", 0.3412, 0.9359, 0.7508], ["Ga", 0.2197, 0.4283, 0.6555], ["Ga", 0.7303, 0.5144, 0.9971], ["Lu", 0.1972, 0.2963, 0.393], ["Lu", 0.6102, 0.613, 0.4669], ["Ga", 0.6033, 0.4714, 0.2659], ["O", 0.9757, 0.0265, 0.0975], ["Ga", 0.0406, 0.9073, 0.7117], ["Ga", 0.8441, 0.7765, 0.5736], ["Ga", 0.411, 0.6629, 0.6313], ["O", 0.6737, 0.0003, 0.5667], ["O", 0.3306, 0.6568, 0.1945], ["O", 0.2538, 0.7286, 0.4054], ["O", 0.213, 0.4849, 0.3141], ["O", 0.2156, 0.0293, 0.1151], ["O", 0.4956, 0.0487, 0.7005], ["Ga", 0.2848, 0.108, 0.9921], ["O", 0.5241, 0.9235, 0.3855], ["O", 0.8641, 0.8956, 0.6826], ["O", 0.0044, 0.3592, 0.327], ["Lu", 0.4178, 0.2174, 0.6413], ["O", 0.6296, 0.8641, 0.8295], ["Ga", 0.1323, 0.1557, 0.7639], ["O", 0.3767, 0.9098, 0.5694], ["O", 0.895, 0.5041, 0.987], ["Ga", 0.3816, 0.7294, 0.06], ["O", 0.775, 0.6754, 0.7949], ["O", 0.6981, 0.7606, 0.5196], ["O", 0.4126, 0.751, 0.7631], ["Lu", 0.051, 0.4159, 0.8887], ["Ga", 0.9765, 0.3705, 0.6222], ["Ga", 0.5843, 0.4256, 0.7285], ["Ga", 0.4265, 0.0839, 0.3213], ["O", 0.7273, 0.23, 0.3707], ["O", 0.4474, 0.3524, 0.7658], ["O", 0.7064, 0.4656, 0.4047], ["Lu", 0.9527, 0.7462, 0.2646], ["O", 0.8687, 0.2255, 0.1601], ["Ga", 0.5086, 0.0007, 0.534], ["Ga", 0.3514, 0.6079, 0.3537], ["O", 0.6386, 0.168, 0.0069], ["O", 0.7538, 0.9705, 0.9972], ["Lu", 0.131, 0.7046, 0.5491], ["Lu", 0.9173, 0.4024, 0.1539], ["O", 0.6271, 0.3216, 0.617], ["O", 0.9018, 0.2103, 0.9092], ["Ga", 0.0072, 0.6241, 0.0291], ["Ga", 0.0052, 0.9425, 0.4314], ["O", 0.5162, 0.8175, 0.089], ["O", 0.8844, 0.8274, 0.4218], ["O", 0.0632, 0.9022, 0.2859], ["O", 0.2645, 0.5921, 0.6392], ["O", 0.0237, 0.0706, 0.6883], ["Lu", 0.5427, 0.0011, 0.0273], ["O", 0.5409, 0.3316, 0.2174], ["Ga", 0.3982, 0.2885, 0.1634], ["O", 0.6209, 0.6376, 0.2681], ["Lu", 0.101, 0.9067, 0.0145], ["O", 0.7753, 0.8223, 0.2073], ["O", 0.9757, 0.7737, 0.0704], ["Lu", 0.5797, 0.6782, 0.8406], ["O", 0.9563, 0.6769, 0.6268], ["O", 0.2487, 0.7876, 0.9899], ["O", 0.691, 0.6721, 0.0084], ["Lu", 0.9072, 0.187, 0.3414], ["O", 0.2782, 0.1171, 0.7206], ["Ga", 0.6471, 0.7364, 0.1488], ["O", 0.1536, 0.5529, 0.0237], ["O", 0.3497, 0.431, 0.1108], ["Ga", 0.1738, 0.0237, 0.2672], ["O", 0.3194, 0.2147, 0.2806], ["Ga", 0.0538, 0.5082, 0.3579], ["O", 0.725, 0.4409, 0.1408], ["O", 0.0935, 0.3085, 0.7259], ["O", 0.3095, 0.9718, 0.334], ["O", 0.46, 0.1404, 0.4701], ["O", 0.9949, 0.8991, 0.8669], ["Ga", 0.7669, 0.1333, 0.926], ["Ga", 0.9956, 0.1757, 0.0339], ["Ga", 0.832, 0.9651, 0.137], ["Ga", 0.3673, 0.8465, 0.423], ["O", 0.232, 0.4579, 0.8218], ["Ga", 0.7186, 0.3306, 0.4886], ["O", 0.3872, 0.0005, 0.9293], ["O", 0.873, 0.2757, 0.5483], ["Lu", 0.2345, 0.6655, 0.8468], ["O", 0.371, 0.2388, 0.0099], ["O", 0.5121, 0.0912, 0.1873], ["O", 0.0241, 0.6499, 0.4083], ["Lu", 0.8508, 0.0961, 0.6304], ["Ga", 0.2371, 0.5284, 0.1557], ["O", 0.0865, 0.8851, 0.5512], ["O", 0.4496, 0.7046, 0.4825], ["Ga", 0.91, 0.6034, 0.7595], ["O", 0.0594, 0.3233, 0.0524], ["O", 0.039, 0.6228, 0.8573]]}, "structure_after_r2scan": {"lattice_angstrom": [[11.297, -0.263, -0.033], [-0.263, 11.528, 0.099], [-0.033, 0.099, 11.582]], "sites_fractional": [["O", 0.7503, 0.0883, 0.7785], ["Lu", 0.8276, 0.8413, 0.8731], ["Lu", 0.3782, 0.4245, 0.9322], ["O", 0.5498, 0.5761, 0.6673], ["O", 0.1429, 0.1358, 0.9266], ["O", 0.4653, 0.5084, 0.371], ["O", 0.0814, 0.4478, 0.5468], ["Ga", 0.6361, 0.9829, 0.7314], ["O", 0.18, 0.8148, 0.7291], ["O", 0.6166, 0.4773, 0.8843], ["O", 0.7624, 0.0484, 0.2513], ["O", 0.8976, 0.4428, 0.7471], ["O", 0.2815, 0.3217, 0.5586], ["O", 0.0334, 0.5688, 0.1878], ["O", 0.0926, 0.1156, 0.3603], ["Lu", 0.6685, 0.2172, 0.1832], ["Lu", 0.723, 0.9216, 0.3932], ["O", 0.8826, 0.0376, 0.4542], ["O", 0.414, 0.6139, 0.9493], ["Lu", 0.3416, 0.9345, 0.7512], ["Ga", 0.2183, 0.4281, 0.6566], ["Ga", 0.7276, 0.5143, 0.0016], ["Lu", 0.1983, 0.287, 0.3947], ["Lu", 0.6087, 0.6102, 0.4703], ["Ga", 0.6029, 0.4726, 0.2715], ["O", 0.9831, 0.0325, 0.0973], ["Ga", 0.0465, 0.9091, 0.7058], ["Ga", 0.8512, 0.7773, 0.5643], ["Ga", 0.4124, 0.6662, 0.6305], ["O", 0.6759, 0.9967, 0.5714], ["O", 0.3143, 0.6524, 0.1922], ["O", 0.2545, 0.7243, 0.4049], ["O", 0.2146, 0.4769, 0.3292], ["O", 0.2274, 0.0288, 0.1105], ["O", 0.4985, 0.053, 0.7003], ["Ga", 0.296, 0.1126, 0.9876], ["O", 0.5262, 0.9324, 0.3872], ["O", 0.8724, 0.8882, 0.6801], ["O", 0.0057, 0.353, 0.3335], ["Lu", 0.419, 0.2204, 0.6416], ["O", 0.6331, 0.8628, 0.8322], ["Ga", 0.1339, 0.1594, 0.7666], ["O", 0.3776, 0.9091, 0.5704], ["O", 0.894, 0.5025, 0.9907], ["Ga", 0.3761, 0.7255, 0.0615], ["O", 0.7745, 0.6757, 0.8018], ["O", 0.7002, 0.7623, 0.5143], ["O", 0.4127, 0.7507, 0.7623], ["Lu", 0.0427, 0.4123, 0.8887], ["Ga", 0.9643, 0.3661, 0.6305], ["Ga", 0.5774, 0.4269, 0.7336], ["Ga", 0.4335, 0.0821, 0.323], ["O", 0.7169, 0.2282, 0.37], ["O", 0.4351, 0.3536, 0.7699], ["O", 0.7012, 0.4616, 0.4119], ["Lu", 0.9603, 0.7416, 0.261], ["O", 0.8675, 0.2304, 0.16], ["Ga", 0.5116, 0.0063, 0.5355], ["Ga", 0.3418, 0.6015, 0.3479], ["O", 0.6456, 0.1675, 0.0041], ["O", 0.7603, 0.9732, 0.9959], ["Lu", 0.1295, 0.7096, 0.5478], ["Lu", 0.9228, 0.4059, 0.1594], ["O", 0.6128, 0.3235, 0.6202], ["O", 0.9129, 0.2215, 0.9113], ["Ga", 0.0118, 0.6265, 0.0141], ["Ga", 0.0148, 0.9528, 0.42], ["O", 0.5167, 0.8144, 0.0949], ["O", 0.8924, 0.8266, 0.413], ["O", 0.0689, 0.8982, 0.2748], ["O", 0.2615, 0.5934, 0.6361], ["O", 0.03, 0.0711, 0.6833], ["Lu", 0.5471, 0.9988, 0.0319], ["O", 0.5328, 0.3384, 0.2135], ["Ga", 0.3832, 0.2971, 0.1667], ["O", 0.632, 0.6364, 0.2711], ["Lu", 0.1047, 0.9054, 0.0183], ["O", 0.7812, 0.8255, 0.2054], ["O", 0.9721, 0.7686, 0.0632], ["Lu", 0.5779, 0.6781, 0.8442], ["O", 0.9497, 0.6679, 0.6176], ["O", 0.2513, 0.7918, 0.982], ["O", 0.689, 0.6694, 0.0125], ["Lu", 0.8962, 0.1847, 0.3397], ["O", 0.2783, 0.1139, 0.7246], ["Ga", 0.65, 0.7357, 0.1496], ["O", 0.1575, 0.5581, 0.0032], ["O", 0.3157, 0.4279, 0.1138], ["Ga", 0.1822, 0.0253, 0.26], ["O", 0.3138, 0.2063, 0.2815], ["Ga", 0.06, 0.4966, 0.387], ["O", 0.7282, 0.441, 0.1476], ["O", 0.0859, 0.308, 0.7274], ["O", 0.3102, 0.9698, 0.3367], ["O", 0.4619, 0.1445, 0.4704], ["O", 0.0081, 0.9073, 0.8646], ["Ga", 0.7758, 0.1356, 0.9256], ["Ga", 0.0081, 0.1813, 0.0347], ["Ga", 0.8341, 0.9716, 0.1383], ["Ga", 0.371, 0.8448, 0.4247], ["O", 0.2277, 0.4592, 0.8182], ["Ga", 0.7069, 0.3228, 0.4911], ["O", 0.3945, 0.0063, 0.9267], ["O", 0.8618, 0.2694, 0.5519], ["Lu", 0.2328, 0.6636, 0.8423], ["O", 0.38, 0.2466, 0.014], ["O", 0.5133, 0.0908, 0.1863], ["O", 0.0191, 0.6406, 0.4047], ["Lu", 0.8546, 0.0872, 0.6264], ["Ga", 0.203, 0.528, 0.1563], ["O", 0.087, 0.8884, 0.5435], ["O", 0.4551, 0.7088, 0.4845], ["Ga", 0.9012, 0.6014, 0.7539], ["O", 0.0647, 0.3324, 0.0593], ["O", 0.0338, 0.6251, 0.8463]]}, "run_times": ["r²SCAN and HSE06 on the channel's crystal in our DFT code (8 atoms): 8 s on 16 vCPUs (Intel Xeon).", "melt, quench and vibrations of the glass with PET-MAD, 6 runs (115 atoms): 1,586 to 1,708 s each on 4 vCPUs (AMD EPYC, Intel Xeon).", "r²SCAN relaxation of the glass in our DFT code, 6 runs (115 atoms): 341 to 1,049 s each on 16 vCPUs (Intel Xeon).", "levels of the glass in our DFT code, once with HSE06 and twice with dielectric-dependent PBE0, 6 runs (115 atoms): 651 to 1,281 s each on 16 vCPUs (Intel Xeon).", "melt and quench of the insulator on the channel with PET-MAD, 10 runs (285 atoms): 728 to 1,676 s each on 16 vCPUs (AMD EPYC, Intel Xeon).", "r²SCAN relaxation of the stack in our DFT code, 10 runs (381 atoms): 230 to 863 s each on 16 vCPUs (Intel Xeon)."]}